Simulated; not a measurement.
{"formula": "Mg2CuAu9", "space_group": "P4/mmm", "property": "Bader charges", "method": {"name": "r²SCAN, with Bader's analysis of the density", "program": "our DFT code", "known_error": "In our tests on over 100 crystals, our DFT code's and VASP's mean charges of an element differed by 0.01 e in the median, and by about 0.3 e at most, in perchlorates, where our DFT code's match a calculation with all the electrons."}, "notes": ["Sites are numbered by element in the order of the structure's list, and are given only where an element's atoms differ by 0.05 e or more.", "A Bader charge is not an oxidation state: in a salt it's usually smaller, and in an alloy it also counts how the atoms share the space.", "Our own script averages the atoms' charges, and gives any maximum of the density on a bond between two like atoms of a non-metal or metalloid to those atoms.", "Electrons between the atoms, as in an electride, count as an atom's unless the density has a maximum there.", "The values leave out spin–orbit coupling."], "structure": {"cell": {"a": 4.07, "c": 12.231}, "sites": [["Mg", "2g", 0, 0, 0.3291], ["Cu", "1a", 0, 0, 0], ["Au", "1c", 0.5, 0.5, 0], ["Au", "2e", 0, 0.5, 0.5], ["Au", "2h", 0.5, 0.5, 0.3304], ["Au", "4i", 0, 0.5, 0.1616]], "relaxed_in": "r²SCAN", "starting_structure": "a calculated one from the Alexandria database"}, "values": {"mean_charges_e": {"Mg": 1.65, "Cu": 0.4, "Au": -0.41}, "charges_of_unlike_sites_e": {"Au1": -0.15, "Au2": -0.53, "Au3": -0.56, "Au4": -0.35}, "mean_basin_volumes_Å3": {"Mg": 5.6, "Cu": 11.7, "Au": 20.0}}, "ground_state": {"method": "r²SCAN", "program": "our DFT code", "energy_above_hull_meV_per_atom": 19, "magnetic_order": "none"}, "run_times": {"this_property": ["Our DFT code, r²SCAN single point with Bader charges (12 atoms, 432 k-points): 25 s on 4 vCPUs (AMD EPYC)."]}}